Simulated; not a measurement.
{"formula": "La2Ni3IrSi4", "space_group": "P-4m2", "property": "Mössbauer parameters", "of": {"nucleus": "193Ir"}, "method": {"name": "r²SCAN", "program": "dft", "known_error": "These runs use the DFT code's usual PAW data, as the ground state did."}, "notes": ["The hyperfine field rests on the calculated magnetic order, leaves out its orbital and dipolar parts, which can be as large, and isn't given as a value. It has hardly been tested at this nucleus, and may be several times off.", "Spin–orbit coupling is left out, which can move the gradients at and beside Ir. In our tests it moved some heavy elements' by next to nothing, and Bi's in Bi₂Se₃ by over half.", "The gradients are those of the magnetic state, whose order, uneven filling of the orbitals or slight distortion can give a site a gradient or an asymmetry that the structure's symmetry forbids."], "caution": "The crystal's structure or ground state is in some doubt; see the notes after the results.", "values": {"sites": {"Ir": {"isomer_shift_mm_per_s": 0.58, "quadrupole_splitting_mm_per_s": -1.42, "Vzz_1e21_V_per_m2": -9.19, "asymmetry": 0, "Vzz_axis": "along c", "contact_hyperfine_field_T": null}}}, "structure": {"cell": {"a": 4.071, "c": 9.904}, "sites": [["La", "2g", 0, 0.5, 0.2596], ["Ni", "1a", 0, 0, 0], ["Ni", "2g", 0, 0.5, 0.6196], ["Ir", "1b", 0.5, 0.5, 0], ["Si", "1c", 0.5, 0.5, 0.5], ["Si", "1d", 0, 0, 0.5], ["Si", "2g", 0, 0.5, 0.8707]], "relaxed_in": "r²SCAN", "starting_structure": "a calculated one from the Alexandria database"}, "ground_state": {"method": "r²SCAN", "program": "dft", "energy_above_hull_meV_per_atom": 0, "magnetic_order": "antiferromagnetic", "kind_of_order_is_decided_in_this_method": false}, "notes_on_the_results": {"notes": ["The parameters are for atoms at rest. Velocities are for the γ ray of 73 keV. The splitting has the sign of eQVzz, for the ground level's tabulated quadrupole moment Q of +751 mb (Stone, IAEA, INDC(NDS)-0833, 2021).", "At Ir, a coarser mesh of k-points changes the quadrupole splitting by 0.08 mm/s.", "At Ir the calculation gives a contact hyperfine field of zero.", "By Löwdin's projections in the DFT code, Ir's d orbitals hold 8.07 electrons, and dxy + dx²−y² − (dxz + dyz)/2 − dz² is −0.12, with z along the axis of Vzz. These counts move charge from anions to cations, so they compare only between sites with like neighbours, and to about 0.03 electron. A positive imbalance makes Vzz more positive, but uneven p orbitals, which aren't counted, often outweigh it.", "The isomer shift is against Ir metal, from the density at the nucleus by a straight line that is fitted to the measured shifts of 7 sites. So few sites make the known error itself unsure, and five of them are complex ions, which we calculated in salts of our own choice.", "The remaining notes are on the crystal's structure and ground state.", "The magnetic order is undecided, since the lowest states are too close to rank with confidence. DFT often gives a metal weak moments that the real one lacks, so this one's may not be real."]}, "run_times": {"this_property": ["r²SCAN single point with electric field gradients (20 atoms, 576 k-points, spin-polarised): 6.5 min on 16 vCPUs (Intel Xeon).", "r²SCAN single point with electric field gradients on a coarser k-mesh as a check (20 atoms, 294 k-points, spin-polarised): 4.5 min on 4 vCPUs (Intel Xeon).", "r²SCAN single point (20 atoms, 288 k-points, spin-polarised): 1.9 min on 16 vCPUs (AMD EPYC).", "Together these used 2.5 vCPU-hours."]}}